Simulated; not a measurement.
{"formula": "LaYbO3", "space_group": "Pnma", "property": "band gap", "method": {"name": "HSE06, without phonons or spin–orbit coupling", "program": "dft", "known_error": "We have no test on such magnets, and in our tests on 44 magnetic insulators of 3d metals HSE06 missed the measured gap by 0.7 eV on average."}, "notes": ["The least direct gap is taken within one spin.", "Spin–orbit coupling, which is left out, splits a partly filled f shell, and may change this gap markedly.", "Coordinates of k are in the reciprocal axes of the conventional cell.", "The remaining notes are on the crystal's structure and ground state.", "r²SCAN binds trivalent Yb too weakly, by about 0.6 eV for each Yb atom beyond its usual error, and divalent YbCl₂ by 0.4, in our tests against measurement. It also puts Yb's filled 4f levels too high, which narrows the gap of a compound of divalent Yb or closes it.", "r²SCAN can choose the wrong magnetic order, or give one to a crystal that really has none."], "caution": "The crystal's structure or ground state is in some doubt; see the notes after the results.", "structure": {"cell": {"a": 6.015, "b": 8.406, "c": 5.835}, "sites": [["La", "4c", 0.0491, 0.25, 0.4845], ["Yb", "4a", 0, 0, 0], ["O", "4c", 0.4452, 0.25, 0.6225], ["O", "8d", 0.1975, 0.5658, 0.6966]], "relaxed_in": "r²SCAN", "starting_structure": "a calculated one from the Materials Project"}, "values": {"band_gap_eV": 4.99, "gap_type": "indirect, but nearly direct", "valence_top_at": "Γ", "conduction_bottom_at": "zone-boundary point k = (0, 0.5, 0.5)", "least_direct_gap_eV": 5.01, "least_direct_gap_at": "Γ", "band_gap_with_spin_orbit_eV": null}, "ground_state": {"method": "r²SCAN", "program": "dft", "energy_above_hull_meV_per_atom": 0, "band_gap_eV": 0.71, "band_gap_with_spin_orbit_eV": 0.6, "magnetic_order": "ferromagnetic", "kind_of_order_is_decided_in_this_method": false}, "notes_on_the_results": {"notes": ["Both edges belong to the minority spin.", "HSE06 with spin–orbit coupling isn't set up here for magnets. The change that the coupling makes in r²SCAN would leave a gap of 4.87 eV, but what it does to this partly filled shell there needn't hold in HSE06.", "The remaining notes are on the crystal's structure and ground state.", "The crystal's relaxation began in space group Pna2_1 with 20 atoms in the primitive cell, and ended within 0.03 Å of the higher symmetry of space group Pnma.", "The magnetic order is undecided, since the lowest states are too close to rank with confidence.", "The gap depends on the order: in r²SCAN and on the same k-points, another state, with opposed spins and no net moment, has a gap that is 0.10 eV wider."]}, "run_times": {"this_property": ["HSE06 single point with band energies (20 atoms, 24 k-points, bands at 6 k-points, spin-polarised): 15 min on 16 vCPUs (AMD EPYC)."]}}